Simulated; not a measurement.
{"formula": "Rh7SnBi2Te2", "space_group": "C2/m", "property": "optical response and colour of a metal", "method": {"name": "r²SCAN", "program": "dft", "known_error": "In our tests on 21 metals, its reflectance near 633 nm missed the measured one by 4 percentage points in the median, but by 19 to 28 in copper, TiN and AuAl₂, and in an earlier test by 38 in VN."}, "notes": ["The spectrum is that of independent particles, without local fields or spin–orbit coupling. The free electrons' damping isn't calculated, but taken as 0.1 eV. The transitions between bands are smeared by 0.1 eV, and their lifetimes, which would smooth peaks and dips, are left out.", "A reflectance is a flat surface's at normal incidence, and the colour is that of its mirror reflection in daylight. They and ε are means over polarisations. The film is free-standing and has that mean ε, and the sunlight is AM1.5G. The sphere is far smaller than the wavelength, and a value for a range is a mean over photon energy.", "The lowest plasmon is taken as the first energy at which ε₁ rises through zero with an ε₂ under 2, or under 5 if that zero is sharp. The strongest peak of energy loss can lie far higher. Over 8 eV ε₁ often grazes zero, so the plasmon can be many eV wide, and another zero could have counted. Its energy hasn't been tested against measurement."], "caution": "The crystal's structure or ground state is in some doubt; see the notes after the results.", "structure": {"cell": {"a": 5.659, "b": 5.682, "c": 14.93, "beta": 97.28}, "sites": [["Rh", "2a", 0, 0, 0], ["Rh", "4i", 0.1191, 0, 0.4147], ["Rh", "8j", 0.2075, 0.2499, 0.8738], ["Sn", "2b", 0, 0.5, 0], ["Bi", "4i", 0.3573, 0, 0.5874], ["Te", "4i", 0.0792, 0, 0.2373]], "relaxed_in": "r²SCAN", "starting_structure": "a calculated one from the Alexandria database"}, "values": {"unscreened_plasma_energy_of_free_electrons_eV": 3.84, "least_unscreened_plasma_energy_over_polarisations_eV": 1.44, "polarisation_of_plasmon_and_onset": "in the direction in which the crystal conducts best", "lowest_plasmon_eV": 15.49, "interband_onset_eV": null, "reflectance_percent": {"450 nm": 61, "550 nm": 62, "633 nm": 64, "650 nm": 63}, "permittivity_at_633_nm": {"ε1": -7.0, "ε2": 28}, "interband_ε2": {"0.5 eV": 54, "0.75 eV": 46, "1 eV": 39, "1.25 eV": 33, "1.5 eV": 35, "2 eV": 26, "3 eV": 13, "5 eV": 6.3}, "plasmonic_quality_−ε1/ε2_at_633_nm": 0.25, "colour_CIELAB": {"L*": 83, "a*": 1, "b*": 1, "C*": 2}, "sunlight_absorbed_by_an_opaque_piece_percent": 37, "daylight_through_a_10_nm_film_percent": 19, "width_of_hyperbolic_range_eV": 0.0, "absorption_of_a_small_sphere_in_water_um2_per_um3": {"400 to 700 nm": 14, "700 to 1350 nm": 3.8}, "mean_interband_ε2_from_800_to_2500_nm": 40}, "ground_state": {"method": "r²SCAN", "program": "dft", "energy_above_hull_meV_per_atom": 74, "magnetic_order": "none"}, "notes_on_the_results": {"notes": ["The free electrons' plasma energy is 3.84 eV (4.6 along a, 4.6 along b and 1.4 perpendicular to the ab plane). The plasmon is given for light polarised in the direction in which the crystal conducts best. That polarisation's ε₁ first rises through zero at 7.05 eV, but with an ε₂ of 3.6 that is too damped to count as a plasmon. With such a loss a zero counts only if its width is under a fifth of its energy, and this one's width is more than that energy. The lowest zero that is sharp, or has little loss, is the plasmon at 15.49 eV.", "For light polarised in the direction in which the crystal conducts best, the ε₂ of the transitions between bands is already over 1 at 0.3 eV, the lowest energy that is looked at, so no onset is given. A clear window, in which it stays under 1 just above the plasmon, is looked for only where the plasmon lies under 5 eV.", "At 633 nm, by axis, ε is −15 + 28i along b, −9.4 + 30i along a and 3.9 + 26i perpendicular to the ab plane. Depending on the polarisation, the reflectance runs from 56 to 70%, a contrast of 15 points by the unrounded values.", "The absorption of a small sphere of it in water has no strong, clear peak between 0.5 and 5 eV, but rises to 77 μm² per μm³ by 5 eV. The sphere's plasmon needs ε₁ near −3.5 and a small ε₂.", "From 0.3 eV, the lowest energy that is looked at, to 2.42 eV, ε₁ is negative for one polarisation and positive for another, and that is the widest of several such stretches. But to count as hyperbolic it has to be larger in size than ε₂ in both, and no such range is 0.05 eV wide. Within that stretch it comes nearest at 0.68 eV, where ε is −31 + 60i along a and 21 + 41i perpendicular to the ab plane.", "The remaining notes are on the crystal's structure and ground state.", "Started from a learned potential's guess instead, DFT relaxes the crystal into another form, with space group I4/mmm and 20.25 Å³ per atom, which is 4 meV per atom lower."]}, "run_times": {"this_property": ["r²SCAN single point with independent-particle optics (12 atoms, 288 k-points, 206 bands, k·p interpolation between the k-points): 3.0 min on 16 vCPUs (Intel Xeon)."]}}